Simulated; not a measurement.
{"formula": "Na2MgMnCl6", "space_group": "R3", "property": "relaxed structure and formation energy", "method": {"name": "r²SCAN+U (U = 1.7 eV on Mn)", "program": "dft", "known_error": "On oxides and halides with a U in our tests, it missed measured formation enthalpies by 0.03 eV per atom and volumes by 1% on average. Its competing phases and elements may have used any of our builds. Put on one zero, their energies agreed within 0.13 meV per atom in nine of ten, but about one magnetic run in fifty ended in another state."}, "notes": ["A learned potential took the relaxation's first steps, and DFT finished it. No distortion of lower symmetry was looked for, except any that an order of spins or orbitals brings, so the crystal may be unstable against one.", "The hull is built from a list of measured and predicted phases of these elements, in the same method. Most of those were relaxed by a learned potential and then loosely by DFT, which in a few left the potential's cell as it was.", "The energies of the metals with a U, and of O₂, F₂ and Cl₂, each have a shift that is fitted to measured formation enthalpies.", "A label such as Na1 counts that element's sites, in the structure's order.", "The formation energy is relative to bcc Na, hcp Mg, Mn's fitted energy and Cl₂'s fitted energy.", "Our list of phases has no other structure of this formula, so none was compared.", "Its gap is called direct or indirect in the zone of the magnetic cell, which is twice as large as the crystal's primitive cell and folds its bands.", "In our tests on five chlorides and bromides, the gap in r²SCAN with a U was up to 1.5 eV too narrow.", "r²SCAN+U can choose the wrong magnetic order, or give one to a crystal that really has none."], "structure": {"cell": {"a": 6.693, "c": 17.497}, "sites": [["Na", "3a", 0, 0, 0], ["Na", "3a", 0, 0, 0.499], ["Mg", "3a", 0, 0, 0.7045], ["Mn", "3a", 0, 0, 0.2051], ["Cl", "9b", 0.0547, 0.7159, 0.7803], ["Cl", "9b", 0.0571, 0.3445, 0.2814]], "relaxed_in": "r²SCAN+U (U = 1.7 eV on Mn)", "before_relaxation": {"source": "a calculated one from the Alexandria database", "space_group": "R3", "cell": {"a": 6.753, "c": 17.575}, "sites": [["Na", "3a", 0, 0, 0], ["Na", "3a", 0, 0, 0.4986], ["Mg", "3a", 0, 0, 0.7069], ["Mn", "3a", 0, 0, 0.2075], ["Cl", "9b", 0.0595, 0.7195, 0.7827], ["Cl", "9b", 0.0605, 0.3421, 0.2832]]}}, "values": {"formation_energy_eV_per_atom": -1.948, "energy_above_hull_meV_per_atom": 27, "band_gap_eV": 4.96, "gap_is_direct": false, "least_direct_gap_eV": 4.99, "density_g_per_cm3": 2.48, "volume_Å3_per_atom": 22.63, "magnetic_order": "antiferromagnetic", "kind_of_order_is_decided_in_this_method": true, "net_moment_μB_per_formula_unit": 0.0, "dimensions_of_bonding": 3, "is_polar": true, "nearest_neighbours_Å": {"Mg–Cl": 2.49, "Mn–Cl": 2.52, "Na–Cl": 2.73}, "neighbours": {"Na1": "6 Cl (3 at 2.73 and 3 at 2.86 Å) [NaCl₆ octahedron, angles 77 to 110°]", "Na2": "6 Cl (3 at 2.73 and 3 at 2.86 Å) [NaCl₆ octahedron, angles 75 to 110°]", "Mg": "6 Cl (3 at 2.49 and 3 at 2.56 Å) [MgCl₆ octahedron, angles 86 to 94°]", "Mn": "6 Cl (3 at 2.52 and 3 at 2.60 Å) [MnCl₆ octahedron, angles 86 to 95°]", "Cl1": "1 Mg at 2.49 Å, 1 Mn at 2.60 Å and 2 Na at 2.73 and 2.86 Å", "Cl2": "1 Mn at 2.52 Å, 1 Mg at 2.56 Å and 2 Na at 2.73 and 2.86 Å"}, "shortest_distances_of_other_pairs_Å": {"Na–Mn": 3.59, "Na–Mg": 3.6}, "lowest_mixture_of_other_formulas": [{"formula": "Na2MnCl4", "space_group": "Cmmm", "share_of_atoms": 0.7, "formation_energy_eV_per_atom": -1.901, "structure_is_from": "Alexandria"}, {"formula": "MgCl2", "space_group": "R-3m", "share_of_atoms": 0.3, "formation_energy_eV_per_atom": -2.148, "structure_is_from": "the Materials Project"}], "energy_above_that_mixture_meV_per_atom": 27}, "notes_on_the_results": {"notes": ["The lowest orders that were compared lie within 1 meV per magnetic atom of each other, so in this method the crystal would order only below about 10 K, if at all, unless other pairs of spins couple more strongly.", "Through its 6 Cl, Na1 shares a face with 1 Mn, edges with 3 Mg, and corners with 6 Na (Na–Cl–Na 120°) and 3 Mn. Through its 6 Cl, Na2 shares a face with 1 Mg, edges with 3 Mn, and corners with 6 Na (Na–Cl–Na 120°) and 3 Mg. Through its 6 Cl, Mg shares a face with 1 Na, edges with 3 Na, and corners with 3 Na and 6 Mn. Through its 6 Cl, Mn shares a face with 1 Na, edges with 3 Na, and corners with 3 Na and 6 Mg.", "The Na₂MnCl₄ in the mixture lies 8 meV per atom below a measured form, which is in space group Pbam (COD 2106200).", "Occupations of the d shells' natural orbitals, out of 1 for each spin, with U = 1.7 eV on Mn: Mn, majority 1.00 × 3, 0.99 × 2 and minority 0.09 × 2, 0.02 × 3."]}, "run_times": {"relaxation_and_ground_state": ["The learned potential PET-OMat, first guess at the structure, which DFT may not use (10 atoms): 10 s on 4 vCPUs (Intel Xeon).", "r²SCAN+U single point, 4 runs (spin-polarised): from 6 s (10 atoms, 32 k-points, light settings) to 18 s (10 atoms, 50 k-points) on 4 vCPUs, summing to 42 s.", "r²SCAN+U single point, 4 runs (spin-polarised): from 8 s (20 atoms, 16 k-points, light settings) to 23 s (20 atoms, 108 k-points) on 16 vCPUs (Intel Xeon), summing to 54 s.", "r²SCAN+U relaxation (10 atoms, 50 k-points, spin-polarised, 5 steps): 9 s on 16 vCPUs (Intel Xeon).", "r²SCAN+U single point with band energies, 2 runs (20 atoms, 108 k-points, spin-polarised): 21 s (bands at 34 k-points) and 43 s (bands at 45 k-points) on 16 vCPUs.", "Together these used 37 vCPU-minutes."]}}